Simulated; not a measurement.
{"formula": "LiTiO(PO4)", "space_group": "Pnma", "property": "dielectric response", "method": {"name": "r²SCAN perturbation theory, at 0 K", "program": "dft", "known_error": "In our tests against measurements, in r²SCAN, electronic permittivities under 5, in transition metals' compounds, were typically 10% off (4 crystals), and static ones under 20 were 4% off (85, mostly measured at room temperature)."}, "notes": ["The indices and the reflectance, at normal incidence, hold well below the gap and above the vibrations, and the polarisability is by Clausius and Mossotti's relation. A single permittivity is a mean over directions, and the single index and the reflectance follow from the mean electronic permittivity. The principal indices are listed lowest first, and the birefringence is their spread.", "Tensors have x along a and y in the plane of a and b, and a Born tensor is that of the atom at its site's listed position, with a row for each direction of the field. An element's sites are numbered in the structure's order.", "The listed frequencies are harmonic, at Γ and transverse, with each degenerate set given once. Stability away from Γ wasn't calculated.", "The remaining notes are on the crystal's structure and ground state.", "In a wide-gap oxide of Ti, V, Nb, Ta, Mo or W, the gap in r²SCAN is typically 0 to 15% below the measured edge of absorption, by our tests."], "structure": {"cell": {"a": 7.377, "b": 6.385, "c": 7.244}, "sites": [["Li", "4a", 0, 0, 0], ["Ti", "4c", 0.1654, 0.25, 0.2796], ["P", "4c", 0.374, 0.25, 0.8714], ["O", "4c", 0.0489, 0.25, 0.5141], ["O", "4c", 0.206, 0.25, 0.9984], ["O", "4c", 0.3889, 0.25, 0.3456], ["O", "8d", 0.1282, 0.5563, 0.2464]], "relaxed_in": "r²SCAN", "starting_structure": "a measured one from the Crystallography Open Database"}, "values": {"static_permittivity": 11.5, "electronic_permittivity": 3.56, "ionic_permittivity": 7.92, "refractive_index": 1.89, "principal_refractive_indices": [1.818, 1.868, 1.974], "birefringence": 0.156, "reflectance_below_the_gap": 0.095, "electronic_polarisability_Å3_per_formula_unit": 9.38, "static_permittivity_tensor": [[13.9, 0, 0], [0, 12.1, 0], [0, 0, 8.47]], "electronic_permittivity_tensor": [[3.9, 0, 0], [0, 3.49, 0], [0, 0, 3.31]], "born_charges_e": [{"site": "Li", "mean": 1.2, "tensor": [[1.25, -0.19, -0.16], [0.03, 1.08, 0.11], [0.22, 0.15, 1.28]]}, {"site": "Ti", "mean": 4.87, "tensor": [[5.84, 0, -0.53], [0, 4.75, 0], [-0.49, 0, 4.03]]}, {"site": "P", "mean": 4.36, "tensor": [[4.12, 0, 0.21], [0, 4.81, 0], [-0.05, 0, 4.16]]}, {"site": "O1", "mean": -2.04, "tensor": [[-2.51, 0, 1.54], [0, -1.19, 0], [1.2, 0, -2.43]]}, {"site": "O2", "mean": -2.01, "tensor": [[-2.11, 0, 1.04], [0, -1.3, 0], [0.77, 0, -2.62]]}, {"site": "O3", "mean": -2.14, "tensor": [[-4.26, 0, -0.31], [0, -1.1, 0], [0.18, 0, -1.08]]}, {"site": "O4", "mean": -2.12, "tensor": [[-1.16, 0.16, 0.06], [0.18, -3.52, -0.59], [-0.06, -0.72, -1.67]]}], "infrared_active_frequencies_cm-1": [158, 166, 176, 205, 215, 224, 229, 240, 243, 261, 266, 292, 307, 308, 315, 318, 331, 343, 389, 408, 421, 426, 432, 451, 466, 505, 576, 611, 618, 620, 625, 732, 875, 981, 991, 1023, 1037, 1038, 1113, 1142], "permittivity_that_each_adds": [0.01, 0.04, 0.06, 0.01, 0.02, 0.01, 1.01, 0.18, 0.0, 0.05, 0.0, 0.25, 0.01, 0.21, 0.96, 1.17, 0.01, 0.68, 1.21, 0.33, 0.01, 0.12, 0.01, 0.07, 0.07, 0.04, 0.0, 0.01, 0.01, 0.02, 0.0, 0.59, 0.0, 0.12, 0.17, 0.32, 0.01, 0.05, 0.07, 0.0], "other_optical_frequencies_cm-1": [103, 107, 135, 138, 142, 162, 163, 176, 184, 201, 205, 215, 232, 238, 242, 247, 269, 276, 284, 294, 305, 319, 322, 347, 350, 365, 366, 392, 394, 407, 415, 432, 433, 448, 465, 565, 578, 586, 600, 619, 627, 638, 732, 874, 987, 1007, 1008, 1016, 1021, 1023, 1033, 1043, 1112], "highest_polar_longitudinal_frequency_cm-1": 1187}, "ground_state": {"method": "r²SCAN", "program": "dft", "energy_above_hull_meV_per_atom": 0, "magnetic_order": "none"}, "notes_on_the_results": {"notes": ["Of the 7.92 that the ions add to the mean permittivity, 1.21 comes from the vibration at 389 cm⁻¹ (kinetic energy 36% Li, 36% O and 27% Ti), 1.17 from that at 318 cm⁻¹ (69% O, 18% Ti and 12% Li) and 1.01 from that at 229 cm⁻¹ (58% O, 20% Li and 17% Ti). The polar vibrations' mean frequency, weighted by what each adds and taken over inverse squares, is 331 cm⁻¹.", "The lowest optical vibration's kinetic energy is 88% O and 12% P, and the highest one's 65% O and 34% P.", "The structure's symmetry forbids piezoelectricity."]}, "run_times": {"this_property": ["r²SCAN DFPT Γ-point phonons, permittivity and Born charges with their ground state (32 atoms, 36 k-points, further k-points of its own for the field's response): 75 s on 16 vCPUs (AMD EPYC)."]}}